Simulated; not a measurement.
{"formula": "RaSr3F8", "space_group": "Pm-3m", "property": "band gap under pressure", "method": {"name": "r²SCAN, from cells of slightly less and more volume with the shape and atoms relaxed, at 0 K", "program": "dft", "known_error": "In our tests of r²SCAN on nine mostly stiff crystals without moments, the gap's dE/d ln V was on average 1.0 eV from the measured one and its dE/dP 7 meV per GPa, though a soft crystal's error per GPa can be many times that."}, "notes": ["The slopes leave out spin–orbit coupling, which can change them.", "The remaining notes are on the crystal's structure and ground state.", "Nearly all the compounds of Ra from which the hull is built are copies of like elements' compounds, so a missing competing phase is likelier than usual.", "The gap of a halide in r²SCAN is typically 25 to 35% too narrow, by our tests.", "With spin–orbit coupling a gap in r²SCAN is usually too narrow, so it needn't be nearer the real one than the gap without."], "values": {"gap_slope_with_pressure_meV_per_GPa": 40.9, "gap_slope_with_log_volume_eV": -2.78, "least_direct_gap_slope_with_log_volume_eV": -4.02, "hydrostatic_bulk_modulus_GPa": 68.1}, "structure": {"cell": {"a": 5.947}, "sites": [["Ra", "1a", 0, 0, 0], ["Sr", "3c", 0, 0.5, 0.5], ["F", "8g", 0.2607, 0.2607, 0.2607]], "relaxed_in": "r²SCAN", "starting_structure": "a guess, made by putting other elements into another crystal's structure, with its cell estimated from like compounds, by learned potentials and a fit to DFT's volumes"}, "ground_state": {"method": "r²SCAN", "program": "dft", "energy_above_hull_meV_per_atom": 29, "band_gap_eV": 6.75, "band_gap_with_spin_orbit_eV": 6.6, "magnetic_order": "none"}, "notes_on_the_results": {"notes": ["With 2% less and more volume (steps of 0.02 in ln V), and the shape and atoms relaxed, the pressure changes by +1.43 and −1.30 GPa, which is a bulk modulus of 68.1 GPa.", "The r²SCAN gap changes by +55 meV when squeezed and by −56 meV when stretched, so dE/d ln V is −2.78 eV and dE/dP is 40.9 meV per GPa.", "The least direct gap changes by +80 meV when squeezed and by −81 meV when stretched, so its dE/d ln V is −4.02 eV and its dE/dP is 59.0 meV per GPa."]}, "run_times": {"this_property": ["r²SCAN relaxation in a fixed cell, 2 runs (12 atoms, 256 k-points): 9 s (1 step) and 14 s (3 steps) on 4 vCPUs (AMD EPYC).", "r²SCAN relaxation in a fixed cell (12 atoms, 256 k-points, 3 steps): 9 s on 16 vCPUs (AMD EPYC).", "r²SCAN single point with band energies, 3 runs (12 atoms, 54 k-points, bands at 26 k-points): 7 to 9 s each on 4 vCPUs (AMD EPYC), summing to 25 s.", "Together these used 5.6 vCPU-minutes."]}}